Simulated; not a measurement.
{"step": "CH2CHO* → CHCHO* + H*", "face": "Mo(321)", "about": "Part of a network of reactions for the thermal atomic layer deposition of Mo on itself. The slab was cut from the crystal at rev-vdW-DF2's lattice (a = 3.149 Å), and is 8.2 Å thick, with its lowest 45% of atoms held. It has narrow (110) terraces, between close-packed steps. In rev-vdW-DF2's tests of this slab with Cl, CO and an adatom, a finer k-mesh than the energies' moved an energy of adsorption by up to 0.02 eV (0.9%), a wider cell (where the site was the same) by 0.010 eV (0.5%), and more held layers by 0.007 eV (0.4%), where the percentages are of those energies' mean size.", "method": "Plane-wave PAW DFT in our DFT code. rev-vdW-DF2 made the structures and vibrations, from starts that learned potentials proposed, and r²SCAN+rVV10, optB88-vdW and RPBE are single points on those structures. optB88-vdW is close kin to rev-vdW-DF2, so their agreement shows little, and RPBE has no dispersion, so it binds large fragments too weakly. A star marks what is adsorbed. Each fragment is alone in its cell on a clean face, where a film that grows is crowded and rough. Energies are electronic, with no zero-point energy unless they say so. The slab is Mo66, with its lowest 30 atoms held, in a cell of 1.11 nm² by 25 Å, with a dipole correction. Its k-mesh is 2×2 shifted for structures and 3×3 for energies, which are extrapolated from a Gaussian smearing of 0.2 eV. Each energy had a search for lower electronic states. rev-vdW-DF2's also tested for a magnet, and the other methods have spin only where it found one. Wavenumbers are with the slab held still, so by the reduced mass the stretch of a bond to one of its atoms is too low, by up to about half where that atom is much the lighter. Reactants and products are each at their lowest found, and apart, from runs that aren't among those timed here. Atoms count as bonded within 1.22 times the sum of their covalent radii plus 0.1 Å, and hollows of different stacking aren't told apart.", "search": "The learned potential PET-MAD began 18 scans and 40 guesses with the bonds half made, and refined the lowest, which it also tried at 24 other places. Another learned potential climbed from 32 copies of the lowest tops. DFT tried 4 of the lowest paths, and a lower one may exist. Moves between sites and conformers are taken to be faster than the step. One calculator jumped between all these structures, which is the likely cause of any warning on its trajectory's energy.", "known_errors": ["Against 15 barriers of small molecules on Ru, Rh, Ir and NiAl, derived from measurements (three are those of functionals that match molecular beams, one of them RPBE), the mean absolute error was 0.41 eV (46% of the mean size) in rev-vdW-DF2, 0.50 (55%) in r²SCAN+rVV10, 0.35 (39%) in optB88-vdW and 0.16 (18%) in RPBE. On average rev-vdW-DF2 put the 7 from the gas 0.56 eV (77%) too low, the 5 splittings on the surface 0.29 eV (31%) too low and the 3 recombinations 0.28 eV (22%) too high. In rev-vdW-DF2, 29 differences between them of over 0.2 eV (0.87 on average) were 58% off, and 86% had the right sign. So rev-vdW-DF2 missed our pass mark (0.2 eV and 25%, with differences under 50% off and 85% right in sign). RPBE met it. Trends between faces are barely tested. No measured case had a halogen, a precursor or a large ligand, or was on Mo or a silicide.", "A random 162 steps were searched again on PET-MAD alone, about three times as hard and from another seed. In rev-vdW-DF2 its top was over 0.1 eV lower (about 14% of a typical barrier) in 24, and that much higher in 11. Only 10 of the lower ones were converged saddles that lead to the products, and those were at most 0.5 eV lower.", "As a test of the program alone, VASP made r²SCAN+rVV10 single points on the same structures for 1099 steps of smaller fragments without spin. Its barriers differed from our DFT code's by a mean 0.004 eV (0.6% of their mean size), and by at most 0.03."], "outcome": "The top is a saddle that was converged on DFT's forces, with a negative curvature along its mode. DFT relaxations from its two sides gave the structures before and after it. Those could stop at 0.05 eV/Å, so either may be a shelf and no true minimum.", "top_above_the_reactants_eV": {"rev-vdW-DF2": 0.5, "r²SCAN+rVV10": 0.52, "optB88-vdW": 0.54, "RPBE": 0.54, "range": "0.04 eV, 8% of their mean size (0.04 eV without RPBE)"}, "reaction_energy_eV": {"rev-vdW-DF2": -0.45, "r²SCAN+rVV10": -0.53, "optB88-vdW": -0.47, "RPBE": -0.46, "range": "0.08 eV, 17% of their mean size (0.08 eV without RPBE)", "signs": "agree"}, "rates": {"about": "By transition-state theory, at kT/h over the highest in free energy of the top and the two sides, with no tunnelling, diffusion or count of equivalent paths. Where two fragments meet, a constant is per site, and is to be multiplied by both coverages. The adsorbate's atoms vibrate harmonically on a rigid slab, with imaginary modes and those under 50 cm⁻¹ raised to that, which understates the entropy of what is loosely bound.", "°C": [200, 300, 400], "forward": {"rev-vdW-DF2_zero_point_change_to_the_top_eV": -0.14, "rev-vdW-DF2_prefactor_over_the_top_at_300_°C_per_s": "9.5e+12", "log10_rate_constant_per_s": {"rev-vdW-DF2": [9.0, 9.7, 10.3], "r²SCAN+rVV10": [8.9, 9.6, 10.2], "optB88-vdW": [8.6, 9.4, 10.0], "RPBE": [8.6, 9.4, 10.0], "range": [0.4, 0.3, 0.3], "range_without_RPBE": [0.4, 0.3, 0.3]}}, "backward": {"rev-vdW-DF2_zero_point_change_to_the_top_eV": -0.03, "rev-vdW-DF2_prefactor_over_the_top_at_300_°C_per_s": "5.5e+12", "log10_rate_constant_per_s": {"rev-vdW-DF2": [2.8, 4.6, 5.8], "r²SCAN+rVV10": [1.9, 3.8, 5.1], "optB88-vdW": [2.2, 4.1, 5.4], "RPBE": [2.3, 4.1, 5.4], "range": [0.9, 0.8, 0.7], "range_without_RPBE": [0.9, 0.8, 0.7]}}}, "in_rev-vdW-DF2": {"apart": {"CH2CHO*": "C to 2 Mo (×2); O to 2 Mo", "CHCHO*": "C to 2 Mo (×2); O to 2 Mo", "H*": "H to 2 Mo"}, "along_the_path": {"before": {"eV_against_the_top_on_the_structures_mesh": -0.53, "parting_C1–H3_Å": 1.13, "bonded": "C to 2 Mo (×2); O to 2 Mo"}, "top": {"eV_against_the_top_on_the_structures_mesh": 0.0, "parting_C1–H3_Å": 1.6, "bonded": "C to 2 Mo (×2); H to 2 Mo; O to 2 Mo"}, "after": {"eV_against_the_top_on_the_structures_mesh": -0.68, "parting_C1–H3_Å": 2.61, "bonded": "C to 2 Mo; H to 3 Mo; C to 1 Mo; O to 2 Mo"}}, "at_the_top": {"bonds_to_the_slab_Å": {"C1–Mo(s)": [2.24, 2.26], "H3–Mo(s)": [1.87, 2.17], "C4–Mo(s)": [2.5, 2.62], "O6–Mo(s)": [2.1, 2.17]}, "own_bonds_Å": {"C1–H2": 1.1, "C1–C4": 1.42, "C4–H5": 1.09, "C4–O6": 1.39}, "bader_charge_e": -1.27, "bader_charges_e": {"C1": -0.44, "H2": 0.05, "H3": -0.17, "C4": 0.33, "H5": 0.06, "O6": -1.1}, "work_function_eV": {"clean": 4.45, "with_it": 4.33}, "d_band_centre_of_the_bonded_atoms_when_clean_eV": -0.18, "largest_move_of_a_slab_atom_Å": 0.13, "wavenumbers_cm-1": "1062i 147 202 276 288 438 499 600 693 776 843 911 1109 1206 1323 1400 2986 3042", "structure_Å": "C1 0.00 0.00 1.10; H2 -0.62 -0.76 1.60; H3 1.58 -0.24 1.11; C4 -0.11 1.31 1.65; H5 -0.84 1.53 2.43; O6 0.96 2.20 1.62; Mo(s) -0.85 1.04 -0.72; Mo(s) 1.17 -0.84 -0.61; Mo(s) 2.26 1.51 0.02; Mo(s) 0.15 3.41 0.10"}}, "run_times": ["a search for a fragment's poses with the learned potential PET-MAD (72 atoms): 515 s on 16 vCPUs (Intel Xeon).", "a search for a step's saddles with the learned potential PET-MAD (72 atoms): 347 s on 16 vCPUs (AMD EPYC).", "rev-vdW-DF2 search for a saddle and its ends in our DFT code, with the learned potential PET-MAD choosing the steps, 2 runs (72 atoms): 859 to 1,001 s each on 16 vCPUs (AMD EPYC, Intel Xeon).", "rev-vdW-DF2 relaxation of a slab in our DFT code (66 atoms): 29 s on 16 vCPUs (AMD EPYC).", "rev-vdW-DF2 single point on a slab in our DFT code, with a search for lower electronic states, 3 runs (66 to 72 atoms): 16 to 346 s each on 16 vCPUs (AMD EPYC).", "r²SCAN+rVV10 single point on a slab in our DFT code, with a search for lower electronic states, 2 runs (66 to 72 atoms): 117 to 732 s each on 16 vCPUs (AMD EPYC, Intel Xeon).", "optB88-vdW single point on a slab in our DFT code, with a search for lower electronic states, 2 runs (66 to 72 atoms): 36 to 113 s each on 16 vCPUs (AMD EPYC, Intel Xeon).", "RPBE single point on a slab in our DFT code, with a search for lower electronic states, 2 runs (66 to 72 atoms): 34 to 94 s each on 16 vCPUs (AMD EPYC, Intel Xeon).", "searches for saddles and their ends with a learned potential, and not DFT (72 atoms): 22 s on one shared H100.", "rev-vdW-DF2 force constants of an adsorbate by finite differences in our DFT code (72 atoms): 548 s on 16 vCPUs (AMD EPYC)."]}